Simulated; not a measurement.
{"formula": "La4Co3RuO12", "space_group": "P-1", "property": "Bader charges", "method": {"name": "r²SCAN+U (U = 2.3 eV on Co), with Bader's analysis of the density", "program": "our DFT code", "known_error": "In our tests on over 100 crystals, our DFT code's and VASP's mean charges of an element differed by 0.01 e in the median, and by about 0.3 e at most, in perchlorates, where our DFT code's match a calculation with all the electrons."}, "notes": ["Sites are numbered by element in the order of the structure's list, and are given only where an element's atoms differ by 0.05 e or more.", "A Bader charge is not an oxidation state: in a salt it's usually smaller, and in an alloy it also counts how the atoms share the space.", "Our own script averages the atoms' charges, and gives any maximum of the density on a bond between two like atoms of a non-metal or metalloid to those atoms.", "The remaining notes are on the crystal's structure and ground state.", "r²SCAN+U can choose the wrong magnetic order, or give one to a crystal that really has none."], "caution": "The crystal's structure or ground state is in some doubt; see the notes after the results.", "structure": {"cell": {"a": 5.535, "b": 5.58, "c": 7.86, "alpha": 89.83, "beta": 89.7, "gamma": 90.24}, "sites": [["La", "2i", 0.0099, 0.4554, 0.7628], ["La", "2i", 0.4953, 0.9643, 0.7624], ["Co", "1a", 0, 0, 0], ["Co", "1b", 0, 0, 0.5], ["Co", "1e", 0.5, 0.5, 0], ["Ru", "1h", 0.5, 0.5, 0.5], ["O", "2i", 0.077, 0.9836, 0.2435], ["O", "2i", 0.2206, 0.7041, 0.542], ["O", "2i", 0.2067, 0.7206, 0.9617], ["O", "2i", 0.2784, 0.208, 0.9622], ["O", "2i", 0.2983, 0.2189, 0.5443], ["O", "2i", 0.4242, 0.4867, 0.2584]], "relaxed_in": "r²SCAN+U (U = 2.3 eV on Co)", "starting_structure": "a guess, made by putting other elements into another crystal's structure, and relaxing or resizing it with learned potentials"}, "values": {"mean_charges_e": {"La": 2.16, "Co": 1.45, "Ru": 2.06, "O": -1.25}, "charges_of_unlike_sites_e": {"Co1": 1.5, "Co2": 1.44, "Co3": 1.4, "O1": -1.29, "O2": -1.21, "O3": -1.3, "O4": -1.29, "O5": -1.21, "O6": -1.22}, "mean_basin_volumes_Å3": {"La": 17.4, "Co": 8.1, "Ru": 9.5, "O": 11.6}}, "ground_state": {"method": "r²SCAN+U", "program": "our DFT code", "energy_above_hull_meV_per_atom": 0, "magnetic_order": "ferromagnetic", "kind_of_order_is_decided_in_this_method": false}, "notes_on_the_results": {"notes": ["The remaining notes are on the crystal's structure and ground state.", "The magnetic order is undecided, since the lowest states are too close to rank with confidence.", "The gap depends on the order: in r²SCAN+U and on the same k-points, another state, with opposed spins and no net moment, has a gap that is 0.14 eV wider.", "The crystal has moments on Ru, which has no U, and in our tests on such compounds the gap in r²SCAN+U was typically a third of HSE06's.", "The ground state leaves out spin–orbit coupling, which is strong on Ru, and can change or remove the moments, and with them the order and any gap."]}, "run_times": {"this_property": ["Our DFT code, r²SCAN+U single point with Bader charges (20 atoms, 192 k-points, spin-polarised): 2.5 min on 16 vCPUs (AMD EPYC)."]}}